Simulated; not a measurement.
{"material": "amorphous SiO₂/largely crystalline HfO₂ with an oxide layer of 50% Sc and 50% Sr", "family": "dipole layers between amorphous silica and largely crystalline hafnia", "design": {"dopant": "Sr", "codopant": "Sc", "share": 50}, "added_cations_1e14_per_cm2": {"Sc": 3.63, "Sr": 3.63}, "method": "Learned potentials made this structure. NEP89 quenched the two films, and PET-MAD relaxed them, and then, with every mass set to 25 u, melted the middle of the stack at 5000 K, held it at 3200 K for 4.5 ps, cooled it to 1400 K in 9 ps and then to 100 K, and relaxed it. r²SCAN at 500 eV (PAW, Γ point, dipole correction) then relaxed it for up to 12 steps, towards 0.12 eV/Å. Atoms tagged 0 stayed where the potentials put them, and those tagged 2 moved as one body. The undoped stacks' and crystalline oxides' values were calculated beforehand in the DFT code, with the same PAW files. A threshold shift is the vacuum step of a blank, which is the same stack with a layer of HfO₂, less this stack's.", "check_against_measurements": "This method missed its check: for six elements, differences between mean shifts were 0.32 V off, where 0.25 was allowed and predicting no change gives 0.44. That supports a large change's direction, and not its size. The other quantities are unchecked. Measured with Sc alone, in other stacks: −0.05 V for a whole film of its oxide, with fixed charge taken out (Adachi et al., ECS Transactions 11(4), 157, 2007). Measured with Sr alone, in other stacks: the most negative of five caps of unknown dose (Kirsch et al., Applied Physics Letters, 2008), whose shifts were 0.25 to 0.6 V in size (Sivasubramani et al., VLSI Symposium 2007).", "limits": "There is no silicon channel, gate metal or fixed charge, and the layer was put at the interface by hand. The potentials have no explicit long-range electrostatics. PET-MAD's energies favour large dipoles more than r²SCAN's do, so it probably exaggerates differences between layers. The slab's free faces can set its gap. The melt's height is fixed by an assumed volume for each oxide, which the added thickness mostly repeats.", "note": "This is one small glass. Its step scatters from glass to glass by 0.6 to 1.2 V, depending on the layer, so only the mean of many is a prediction. A state's shares are as the DFT code divides it among the atoms, and another division would give other shares.", "zero_of_the_shifts": "The blank only adds HfO₂ to HfO₂, which should shift nothing, yet its vacuum step lies 0.26 ± 0.05 V from that of the stack with no layer, for an unknown cause. So the zero of these shifts is unsure by about that much, and those from the blank were mostly more negative than the measured ones.", "threshold_shift_of_all_cells_V": {"mean": -0.715, "standard_error": 0.079, "cells": 128, "mean_from_the_stack_with_no_layer": -0.45}, "r2SCAN": {"vacuum_step_hafnia_less_silica_eV": -1.218, "slab_gap_eV": 4.286, "highest_filled_state_shares": {"O": 0.93, "Si": 0.0, "Hf": 0.02, "Sc": 0.02, "Sr": 0.02}, "lowest_empty_state_shares": {"O": 0.4, "Si": 0.0, "Hf": 0.6, "Sc": 0.01, "Sr": 0.0}, "threshold_shift_V": -0.012, "largest_force_left_eV_per_angstrom": 0.08, "dopants": {"Sc": {"effective_coordination_number": 5.09, "oxygen_bond_angstrom": 2.082, "share_of_its_oxygens_on_Si": 0.16, "share_of_its_oxygens_on_Hf": 0.84}, "Sr": {"effective_coordination_number": 5.0, "oxygen_bond_angstrom": 2.509, "share_of_its_oxygens_on_Si": 0.38, "share_of_its_oxygens_on_Hf": 0.62}}, "Si_O_Si_bridges": 44, "oxygens_on_one_Si": 8, "O_O_bonds": 0}, "structure_from_the_learned_potentials": {"cell_angstrom": [10.5, 10.5, 29.0], "elements": "O Si O O Si Si O O O O O Si O Si O Si O O Si O O O O Si Si O Si O Si O Si O O O Si Si O O Si O O O Si O Si O Si Si Si O O O Si Si O O O Si O O O O O O O Si O O O O O O O O O Hf Hf O O O O O O O O Hf O O O O O O O Hf O O O O O O Hf Hf O O O O Hf O Hf Hf O O O Hf Hf O O O O Hf O O O Hf O Hf O O O Hf Hf Hf O Hf O Hf O Hf Hf Hf Hf O O Hf Sc O O O O Sc O O Sr Sr Sc Sr O Sc Sr O O O", "tags": "100000110010011000101101101111001010101110010001001100001110001000001010212211122222122112221212211112211111122111121221112122222222221111221111111111111111111111", "positions_angstrom": [[8.385, 9.361, 9.669], [5.124, 1.172, 6.269], [5.323, 3.706, 8.607], [8.865, 1.651, 5.972], [7.66, 2.62, 6.491], [10.136, 1.412, 6.942], [8.195, 1.431, 11.998], [3.512, 0.527, 10.652], [8.237, 4.099, 6.239], [4.528, 6.225, 8.613], [9.981, 9.731, 11.917], [8.641, 9.618, 8.099], [7.549, 8.554, 5.248], [2.959, 1.183, 12.098], [2.91, 2.876, 12.056], [0.167, 6.698, 8.633], [8.772, 8.165, 7.397], [3.753, 8.69, 9.074], [2.882, 10.015, 9.492], [9.89, 0.076, 7.821], [9.425, 3.471, 10.508], [3.364, 0.553, 13.499], [0.75, 8.021, 7.837], [9.371, 8.535, 12.765], [0.491, 0.003, 10.975], [2.434, 0.303, 8.133], [7.24, 8.802, 10.696], [8.025, 8.043, 11.934], [2.243, 3.9, 10.948], [3.409, 4.558, 10.086], [5.025, 7.752, 8.658], [9.002, 6.321, 5.429], [6.148, 1.888, 10.341], [10.246, 2.674, 7.971], [6.224, 2.293, 14.395], [6.013, 2.256, 8.804], [10.247, 1.048, 10.044], [3.163, 4.462, 7.21], [10.377, 2.597, 9.598], [1.343, 5.095, 11.732], [7.05, 8.709, 16.178], [3.552, 1.296, 5.889], [1.809, 5.321, 6.908], [1.354, 0.835, 12.053], [9.44, 5.14, 6.457], [1.423, 5.681, 8.461], [2.34, 0.419, 6.523], [10.428, 6.042, 11.684], [8.935, 7.883, 5.789], [7.305, 10.165, 7.375], [1.485, 9.504, 10.174], [9.254, 5.214, 12.395], [4.047, 4.688, 8.602], [1.264, 8.144, 6.288], [5.156, 1.198, 7.907], [0.493, 4.634, 6.187], [6.19, 7.918, 9.818], [6.678, 1.108, 11.661], [6.437, 10.024, 11.389], [9.471, 5.82, 7.935], [0.996, 1.225, 6.117], [10.416, 8.448, 5.384], [0.002, 7.315, 12.756], [2.024, 6.709, 6.041], [6.22, 2.295, 5.779], [6.49, 9.203, 6.326], [7.465, 2.416, 8.095], [5.609, 8.139, 7.182], [10.321, 6.763, 10.218], [2.268, 9.375, 6.001], [1.409, 3.03, 9.904], [5.518, 10.246, 5.592], [4.442, 5.065, 23.702], [3.231, 8.314, 19.206], [6.927, 10.314, 21.935], [8.402, 3.315, 23.322], [9.568, 6.84, 19.532], [5.629, 8.58, 20.081], [0.673, 6.844, 18.096], [1.677, 3.311, 21.936], [4.445, 8.563, 23.699], [6.924, 3.316, 21.939], [9.649, 3.323, 21.734], [4.445, 1.564, 23.699], [2.569, 4.732, 16.472], [5.812, 5.065, 22.229], [4.402, 10.316, 21.742], [2.653, 3.006, 18.606], [0.114, 3.344, 17.923], [1.677, 6.811, 21.938], [2.002, 1.559, 23.749], [9.697, 1.567, 23.688], [7.97, 10.457, 17.946], [0.564, 5.062, 22.221], [7.66, 3.131, 14.193], [7.256, 8.566, 23.75], [2.002, 5.059, 23.751], [2.545, 0.21, 18.873], [3.124, 5.371, 19.31], [5.321, 1.52, 20.063], [1.308, 1.571, 18.019], [0.567, 8.56, 22.219], [4.398, 6.817, 21.744], [8.039, 3.039, 17.969], [0.331, 8.621, 20.057], [5.614, 5.045, 20.096], [6.7, 1.542, 18.5], [10.092, 4.831, 15.624], [1.567, 8.788, 18.136], [0.567, 1.561, 22.218], [7.258, 1.564, 23.749], [5.407, 10.348, 18.019], [7.413, 4.816, 16.274], [9.388, 10.326, 19.614], [1.524, 4.933, 18.186], [2.002, 8.563, 23.75], [9.476, 1.406, 15.879], [6.926, 6.814, 21.94], [1.68, 10.312, 21.933], [8.87, 3.395, 16.028], [5.376, 3.174, 17.99], [9.142, 9.055, 14.282], [9.695, 5.067, 23.695], [9.369, 3.303, 19.625], [9.697, 8.563, 23.69], [8.403, 6.813, 23.323], [4.397, 3.32, 21.744], [9.65, 6.816, 21.734], [7.255, 5.064, 23.752], [3.148, 3.31, 23.328], [8.403, 10.313, 23.32], [5.814, 1.564, 22.228], [9.653, 10.315, 21.734], [3.149, 10.311, 23.326], [0.253, 1.597, 19.993], [6.95, 8.482, 18.153], [0.14, 10.295, 17.98], [4.492, 6.771, 19.637], [3.149, 6.81, 23.328], [5.815, 8.565, 22.227], [4.266, 10.138, 19.641], [8.376, 5.082, 19.637], [0.357, 4.995, 20.034], [9.032, 3.178, 12.515], [6.96, 5.098, 18.133], [2.201, 9.133, 16.359], [8.319, 6.934, 17.883], [0.047, 2.751, 13.566], [6.573, 1.065, 15.448], [3.779, 3.175, 16.609], [5.683, 6.828, 18.049], [5.822, 1.664, 12.929], [1.493, 4.482, 14.296], [4.253, 10.223, 15.625], [8.159, 10.37, 15.789], [8.52, 6.736, 15.428], [4.943, 3.044, 15.005], [4.274, 3.519, 19.695], [0.887, 0.516, 14.533], [8.329, 8.583, 19.731], [2.378, 1.692, 16.291], [8.134, 1.541, 19.965]]}, "structure_after_r2SCAN": {"cell_angstrom": [10.5, 10.5, 29.0], "elements": "O Si O O Si Si O O O O O Si O Si O Si O O Si O O O O Si Si O Si O Si O Si O O O Si Si O O Si O O O Si O Si O Si Si Si O O O Si Si O O O Si O O O O O O O Si O O O O O O O O O Hf Hf O O O O O O O O Hf O O O O O O O Hf O O O O O O Hf Hf O O O O Hf O Hf Hf O O O Hf Hf O O O O Hf O O O Hf O Hf O O O Hf Hf Hf O Hf O Hf O Hf Hf Hf Hf O O Hf Sc O O O O Sc O O Sr Sr Sc Sr O Sc Sr O O O", "tags": "100000110010011000101101101111001010101110010001001100001110001000001010212211122222122112221212211112211111122111121221112122222222221111221111111111111111111111", "positions_angstrom": [[8.376, 9.37, 9.667], [5.124, 1.172, 6.269], [5.323, 3.706, 8.607], [8.865, 1.651, 5.972], [7.66, 2.62, 6.491], [10.136, 1.412, 6.942], [8.133, 1.322, 11.965], [3.512, 0.537, 10.612], [8.237, 4.099, 6.239], [4.528, 6.225, 8.613], [10.035, 9.712, 11.931], [8.641, 9.618, 8.099], [7.549, 8.554, 5.248], [2.928, 1.195, 12.04], [2.894, 2.886, 12.022], [0.167, 6.698, 8.633], [8.772, 8.165, 7.397], [3.753, 8.69, 9.074], [2.878, 10.011, 9.481], [9.89, 0.076, 7.821], [9.271, 3.446, 10.411], [3.286, 0.484, 13.405], [0.75, 8.021, 7.837], [9.362, 8.509, 12.713], [0.469, 0.015, 10.927], [2.434, 0.303, 8.133], [7.227, 8.773, 10.656], [8.021, 8.024, 11.884], [2.202, 3.889, 10.916], [3.371, 4.538, 10.057], [5.025, 7.752, 8.658], [9.002, 6.321, 5.429], [6.116, 1.88, 10.34], [10.246, 2.674, 7.971], [6.039, 2.311, 14.302], [6.013, 2.256, 8.804], [10.152, 1.033, 10.029], [3.163, 4.462, 7.21], [10.3, 2.583, 9.589], [1.29, 5.097, 11.654], [6.7, 8.706, 15.819], [3.552, 1.296, 5.889], [1.809, 5.321, 6.908], [1.319, 0.918, 11.942], [9.44, 5.14, 6.457], [1.423, 5.681, 8.461], [2.34, 0.419, 6.523], [10.377, 6.034, 11.638], [8.935, 7.883, 5.789], [7.305, 10.165, 7.375], [1.47, 9.51, 10.148], [9.187, 5.207, 12.314], [4.047, 4.688, 8.602], [1.264, 8.144, 6.288], [5.156, 1.198, 7.907], [0.493, 4.634, 6.187], [6.205, 7.863, 9.791], [6.612, 1.027, 11.629], [6.355, 9.953, 11.329], [9.471, 5.82, 7.935], [0.996, 1.225, 6.117], [10.416, 8.448, 5.384], [-0.031, 7.28, 12.733], [2.024, 6.709, 6.041], [6.22, 2.295, 5.779], [6.49, 9.203, 6.326], [7.465, 2.416, 8.095], [5.609, 8.139, 7.182], [10.287, 6.798, 10.199], [2.268, 9.375, 6.001], [1.322, 3.018, 9.924], [5.518, 10.246, 5.592], [4.179, 4.972, 23.328], [2.975, 8.228, 18.841], [6.664, 10.221, 21.561], [8.139, 3.222, 22.947], [9.306, 6.772, 19.168], [5.368, 8.487, 19.704], [0.42, 6.771, 17.753], [1.414, 3.218, 21.562], [4.181, 8.47, 23.325], [6.661, 3.223, 21.565], [9.386, 3.23, 21.36], [4.182, 1.471, 23.325], [2.412, 4.692, 16.215], [5.549, 4.972, 21.855], [4.139, 10.224, 21.368], [2.356, 2.922, 18.282], [-0.185, 3.248, 17.571], [1.414, 6.718, 21.564], [1.739, 1.466, 23.375], [9.434, 1.474, 23.314], [7.724, 10.337, 17.62], [0.3, 4.969, 21.847], [7.466, 3.112, 13.993], [6.993, 8.473, 23.376], [1.738, 4.966, 23.377], [2.277, 0.116, 18.514], [2.842, 5.29, 18.977], [5.06, 1.427, 19.671], [1.028, 1.48, 17.687], [0.303, 8.468, 21.844], [4.135, 6.724, 21.369], [7.758, 2.98, 17.656], [0.072, 8.541, 19.69], [5.35, 4.964, 19.726], [6.417, 1.461, 18.076], [9.957, 4.838, 15.474], [1.318, 8.702, 17.771], [0.304, 1.468, 21.844], [6.994, 1.471, 23.375], [5.138, 10.234, 17.66], [7.254, 4.759, 15.966], [9.124, 10.231, 19.257], [1.238, 4.854, 17.844], [1.739, 8.47, 23.375], [9.279, 1.35, 15.629], [6.663, 6.721, 21.565], [1.416, 10.219, 21.559], [8.744, 3.357, 15.82], [5.105, 3.118, 17.648], [9.069, 9.02, 14.211], [9.432, 4.974, 23.321], [9.08, 3.209, 19.285], [9.434, 8.47, 23.316], [8.14, 6.72, 22.948], [4.134, 3.227, 21.37], [9.386, 6.723, 21.36], [6.992, 4.971, 23.378], [2.884, 3.218, 22.954], [8.14, 10.22, 22.945], [5.551, 1.471, 21.854], [9.39, 10.222, 21.36], [2.886, 10.218, 22.951], [-0.017, 1.505, 19.629], [6.67, 8.396, 17.816], [-0.125, 10.187, 17.598], [4.216, 6.678, 19.268], [2.886, 6.718, 22.954], [5.552, 8.472, 21.853], [3.999, 10.051, 19.279], [8.12, 5.016, 19.271], [0.094, 4.899, 19.671], [8.857, 3.159, 12.399], [6.682, 5.011, 17.795], [1.996, 9.03, 16.004], [8.056, 6.901, 17.524], [-0.148, 2.74, 13.443], [6.383, 1.204, 15.501], [3.518, 3.066, 16.299], [5.41, 6.737, 17.673], [5.728, 1.491, 12.905], [1.325, 4.462, 14.128], [4.213, 9.852, 15.316], [7.972, 10.341, 15.565], [8.332, 6.665, 15.128], [4.73, 3.114, 14.724], [3.99, 3.442, 19.342], [0.736, 0.384, 14.35], [8.057, 8.493, 19.405], [2.065, 1.669, 15.969], [7.856, 1.441, 19.582]]}, "run_times": ["melt and quench of 2 cells with the learned potential PET-MAD, 64 runs (162 atoms): 1,805 to 4,701 s each on 4 vCPUs (AMD EPYC, Intel Xeon).", "r²SCAN relaxation, 128 runs (162 atoms): 118 to 1,779 s each on 16 vCPUs (AMD EPYC, Intel Xeon).", "HSE06 single point, 4 runs (162 atoms): 430 to 992 s each on 16 vCPUs (AMD EPYC, Intel Xeon)."]}